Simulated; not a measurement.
{"formula": "Nb2Rh3Ir3", "space_group": "Pmmm", "property": "optical response and colour of a metal", "method": {"name": "r²SCAN", "program": "dft", "known_error": "In our tests on 21 metals, its reflectance near 633 nm missed the measured one by 4 percentage points in the median, but by 19 to 28 in copper, TiN and AuAl₂, and in an earlier test by 38 in VN."}, "notes": ["The spectrum is that of independent particles, without local fields or spin–orbit coupling. The free electrons' damping isn't calculated, but taken as 0.1 eV. The transitions between bands are smeared by 0.1 eV, and their lifetimes, which would smooth peaks and dips, are left out.", "A reflectance is a flat surface's at normal incidence, and the colour is that of its mirror reflection in daylight. They and ε are means over polarisations. The film is free-standing and has that mean ε, and the sunlight is AM1.5G. The sphere is far smaller than the wavelength, and a value for a range is a mean over photon energy.", "The lowest plasmon is taken as the first energy at which ε₁ rises through zero with an ε₂ under 2, or under 5 if that zero is sharp. The strongest peak of energy loss can lie far higher. Over 8 eV ε₁ often grazes zero, so the plasmon can be many eV wide, and another zero could have counted. Its energy hasn't been tested against measurement."], "values": {"unscreened_plasma_energy_of_free_electrons_eV": 5.5, "least_unscreened_plasma_energy_over_polarisations_eV": 5.14, "polarisation_of_plasmon_and_onset": "along b", "lowest_plasmon_eV": 9.59, "interband_onset_eV": null, "reflectance_percent": {"450 nm": 67, "550 nm": 62, "633 nm": 65, "650 nm": 65}, "permittivity_at_633_nm": {"ε1": 12, "ε2": 51}, "interband_ε2": {"0.5 eV": 20, "0.75 eV": 24, "1 eV": 38, "1.25 eV": 42, "1.5 eV": 32, "2 eV": 49, "3 eV": 38, "5 eV": 10}, "colour_CIELAB": {"L*": 83, "a*": 2, "b*": -3, "C*": 4}, "sunlight_absorbed_by_an_opaque_piece_percent": 37, "daylight_through_a_10_nm_film_percent": 8, "width_of_hyperbolic_range_eV": 0.0, "absorption_of_a_small_sphere_in_water_um2_per_um3": {"400 to 700 nm": 5.7, "700 to 1350 nm": 2.7}, "mean_interband_ε2_from_800_to_2500_nm": 32}, "structure": {"cell": {"a": 3.882, "b": 3.898, "c": 7.739}, "sites": [["Nb", "2q", 0, 0, 0.2493], ["Rh", "1e", 0, 0.5, 0], ["Rh", "2t", 0.5, 0.5, 0.2499], ["Ir", "1b", 0.5, 0, 0], ["Ir", "1d", 0.5, 0, 0.5], ["Ir", "1g", 0, 0.5, 0.5]], "relaxed_in": "r²SCAN", "starting_structure": "a calculated one from the Open Quantum Materials Database"}, "ground_state": {"method": "r²SCAN", "program": "dft", "energy_above_hull_meV_per_atom": 3, "magnetic_order": "none"}, "notes_on_the_results": {"notes": ["The free electrons' plasma energy is 5.50 eV (5.6 along a, 5.7 along b and 5.1 along c). The plasmon is given for light polarised along b, where the crystal conducts best. That polarisation's ε₁ first rises through zero at 0.74 eV, but with an ε₂ of 35 that is too damped to count as a plasmon. The lowest zero that is sharp, or has little loss, is the plasmon at 9.59 eV.", "Up to 8 eV, the mean ε₂ of the transitions between bands has local peaks of 43 at 1.2 eV, 51 at 1.9 eV and 47 at 2.6 eV. For light polarised along b, the ε₂ of the transitions between bands is already over 1 at 0.3 eV, the lowest energy that is looked at, so no onset is given. A clear window, in which it stays under 1 just above the plasmon, is looked for only where the plasmon lies under 5 eV.", "At 633 nm, depending on the polarisation, it reflects 65% along a, 63% along b and 67% along c, a contrast of 4 points.", "Between 0.5 and 5 eV, a small sphere of it in water absorbs with its most prominent peak at 1.42 eV, where its cross-section for each volume is 3.5 μm² per μm³ and ε is 8.9 + 28i for the polarisation that absorbs most. By 5 eV that cross-section has risen further, to 34. The sphere's plasmon needs ε₁ near −3.5 and a small ε₂.", "From 2.54 eV to 2.76 eV, ε₁ is negative for one polarisation and positive for another. But to count as hyperbolic it has to be larger in size than ε₂ in both, and no such range is 0.05 eV wide. Within that stretch it comes nearest at 2.63 eV, where ε is −0.63 + 46i along a, 5.5 + 46i along b and −5.8 + 47i along c."]}, "run_times": {"this_property": ["r²SCAN single point with independent-particle optics (8 atoms, 540 k-points, 270-point k-mesh for the optics, 143 bands, k·p interpolation between the k-points): 1.9 min on 4 vCPUs (AMD EPYC)."]}}